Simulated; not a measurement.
{"formula": "SrFeBP2O8(OH)2", "space_group": "C2/c", "property": "band gap", "method": {"name": "HSE06, without phonons or spin–orbit coupling", "program": "dft", "known_error": "In our tests on 44 magnetic insulators of 3d metals, HSE06 missed the measured gap, mostly an edge of absorption, by 0.7 eV on average, and was usually too wide."}, "notes": ["HSE06's band edges were sought on its k-mesh, at points where the ground state's bands lie at or near their edges, and where its own levels pointed to a narrower gap. So a place that symmetry doesn't fix is usually taken from those bands, and is only rough.", "Excitations within a partly filled d shell can absorb light far below this gap.", "Coordinates of k are in the reciprocal axes of the conventional cell.", "The remaining notes are on the crystal's structure and ground state.", "r²SCAN+U can choose the wrong magnetic order, or give one to a crystal that really has none."], "structure": {"cell": {"a": 10.43, "b": 8.331, "c": 9.336, "beta": 117.18}, "sites": [["Sr", "4e", 0, 0.1505, 0.25], ["Fe", "4c", 0.25, 0.25, 0], ["H", "8f", 0.0208, 0.305, 0.5911], ["B", "4e", 0, 0.5363, 0.25], ["P", "8f", 0.2187, 0.0641, 0.6787], ["O", "8f", 0.0552, 0.3648, 0.8953], ["O", "8f", 0.1136, 0.4246, 0.2582], ["O", "8f", 0.1431, 0.1911, 0.5538], ["O", "8f", 0.1744, 0.1093, 0.1164], ["O", "8f", 0.1848, 0.083, 0.8221]], "relaxed_in": "r²SCAN+U (U = 2.5 eV on Fe)", "starting_structure": "a calculated one from the Materials Project"}, "values": {"band_gap_eV": 3.92, "gap_type": "direct", "valence_top_at": "near k = (0.71, 0.26, −0.59)", "conduction_bottom_at": "near k = (0.71, 0.26, −0.59)", "least_direct_gap_eV": 3.92, "sizes_of_the_largest_moments_within_atomic_spheres_μB": {"Fe": 4.11}}, "ground_state": {"method": "r²SCAN+U", "program": "dft", "energy_above_hull_meV_per_atom": 0, "band_gap_eV": 2.82, "magnetic_order": "antiferromagnetic"}, "notes_on_the_results": {"notes": ["The conduction bands are as low at the zone-boundary point k = (1, 0, 0), to within 0.01 eV.", "The remaining notes are on the crystal's structure and ground state.", "The crystal's relaxation began in space group P-1 with 34 atoms in the primitive cell, and ended within 0.03 Å of the higher symmetry of space group C2/c."]}, "run_times": {"this_property": ["HSE06 single point with band energies (34 atoms, 18 k-points, bands at 9 k-points, spin-polarised): 1.8 min on 16 vCPUs (AMD EPYC)."]}}